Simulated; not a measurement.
{"formula": "BaSr2GaO4F", "space_group": "I4/mcm", "property": "vacancy", "of": {"defect": "Ga vacancy", "charge": 0}, "method": {"name": "r²SCAN supercell, relaxed in a fixed cell", "program": "dft", "known_error": "In 25 pure metals the vacancy's energy was 0.3 eV from the measured one on average and up to 1.1 eV off, and five vacancies other than O's in compounds with a gap were 0.2 to 1.1 eV too low; no alloy or metallic compound was checked, and of magnetic compounds only two oxides, whose O vacancies were 0.3 and 0.9 eV too high."}, "notes": ["It is in a supercell of 90 atoms that repeats every 11.4 Å.", "In the compound the chemical potential of Ga is at most its element's, and wherever it is lower, the vacancy costs less by as much.", "Only the neutral defect was calculated, though in a crystal with a gap a charged one may cost less.", "The remaining notes are on the crystal's structure and ground state.", "The gap in r²SCAN is typically 20 to 30% too narrow, by our tests."], "caution": "Some of these results are doubtful; see the notes after them.", "structure": {"cell": {"a": 6.904, "c": 11.427}, "sites": [["Ba", "4a", 0, 0, 0.25], ["Sr", "8h", 0.1676, 0.6676, 0], ["Ga", "4b", 0, 0.5, 0.25], ["O", "16l", 0.1432, 0.6432, 0.3577], ["F", "4c", 0, 0, 0]], "relaxed_in": "r²SCAN", "starting_structure": "a calculated one from the Materials Cloud three-dimensional crystals database, as copied in the data set Massive Atomic Diversity"}, "values": {"formation_energy_with_its_atom_put_in_its_element_eV": 8.46, "the_same_with_no_atom_moved_eV": 9.33, "element_as": "α-Ga (space group Cmce)", "change_of_net_moment_muB": 1.0}, "ground_state": {"method": "r²SCAN", "program": "dft", "energy_above_hull_meV_per_atom": 0, "magnetic_order": "none"}, "notes_on_the_results": {"notes": ["Relaxing moves the nearest atoms: 4 O by between 0.32 Å inwards and 0.17 Å outwards. The only distance that shortens by 0.4 Å or more, to under 3.6 Å, is O–O, from 2.80 to 1.52 Å.", "The crystal's gap in r²SCAN is 4.78 eV, and the vacancy leaves 2.0 electrons in it, about 0.5 eV above the valence band, and 1.0 empty states in it, about 1.1 eV above the valence band, and 2.0 empty states in it, about 4.3 eV above the valence band. Further filled levels lie up to about 0.3 eV above the valence band.", "Many real oxides, nitrides and halides trap a hole on one or two anions beside a cation's vacancy, and a functional without exact exchange tends to spread it. So such a vacancy's empty levels may lie much deeper in the gap, and nothing here shows that it is a shallow acceptor.", "A learned potential (PET-OMat) gave DFT its first guess. It also pushed the atoms around this vacancy to look for other minima, and the lowest that it reached in that way led DFT to the form that counts. Such a search can miss a still lower one. Two further starting structures for DFT had a new bond between two of the vacancy's anions. Those gave no clearly lower form. Also relaxed: the same site from a starting structure with bonded anions, 0.51 eV higher (its largest move is O's 1.74 Å, its shortest new contact is O–O at 1.39 Å and its highest filled level lies about 0.9 eV above the valence band); the same site from its first guess, 0.55 eV higher (its largest move is O's 0.14 Å)."]}, "run_times": {"this_property": ["The learned potential PET-OMat, relaxations of a supercell with a vacancy (89 atoms, 1 defect position): 75 s on 16 vCPUs (AMD EPYC).", "r²SCAN relaxation in a fixed cell, 9 runs (4 k-points): from 35 s (90 atoms, 5 steps) to 2.2 min (89 atoms, spin-polarised, 7 steps) on 16 vCPUs (AMD EPYC), summing to 12 min.", "r²SCAN single point, 11 runs (89 atoms, spin-polarised): from 38 s (4 k-points) to 2.6 min (3×3×3 k-mesh) on 16 vCPUs, summing to 12 min.", "r²SCAN single point, 2 runs (18 atoms): 7 s (20 k-points) and 13 s (135 k-points) on 4 vCPUs (AMD EPYC).", "Together these used 6.7 vCPU-hours.", "Its runs, timed or not, include those on the perfect crystal, but not any shared ones behind its element's energy."]}}